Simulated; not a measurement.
{"formula": "SrCaNF", "space_group": "R3m", "property": "dielectric response", "method": {"name": "r²SCAN perturbation theory, at 0 K", "program": "dft", "known_error": "In our tests against measurements, in r²SCAN, electronic permittivities of main-group and closed-shell compounds were typically 4% too high (65 crystals), and static ones under 20 were 4% off (85, mostly measured at room temperature)."}, "notes": ["The indices and the reflectance, at normal incidence, hold well below the gap and above the vibrations, and the polarisability is by Clausius and Mossotti's relation. A single permittivity is a mean over directions, and the single index and the reflectance follow from the mean electronic permittivity. The principal indices are listed lowest first, and the birefringence is their spread.", "Tensors have x along a and y in the plane of a and b, and a Born tensor is that of the atom at its site's listed position, with a row for each direction of the field.", "The listed frequencies are harmonic, at Γ and transverse, with each degenerate set given once. Stability away from Γ wasn't calculated.", "The static permittivity is for a cell that keeps its shape, so it leaves out any part from a piezoelectric strain.", "The remaining notes are on the crystal's structure and ground state.", "The gap in r²SCAN is typically 20 to 30% too narrow, by our tests."], "structure": {"cell": {"a": 3.575, "c": 18.539}, "sites": [["Sr", "3a", 0, 0, 0], ["Ca", "3a", 0, 0, 0.1896], ["N", "3a", 0, 0, 0.5899], ["F", "3a", 0, 0, 0.7687]], "relaxed_in": "r²SCAN", "starting_structure": "a calculated one from the Alexandria database"}, "values": {"static_permittivity": 16.6, "electronic_permittivity": 4.27, "ionic_permittivity": 12.3, "refractive_index": 2.07, "principal_refractive_indices": [1.882, 2.152, 2.152], "birefringence": 0.27, "reflectance_below_the_gap": 0.121, "electronic_polarisability_Å3_per_formula_unit": 8.51, "static_permittivity_tensor": [[18.6, 0, 0], [0, 18.6, 0], [0, 0, 12.6]], "electronic_permittivity_tensor": [[4.63, 0, 0], [0, 4.63, 0], [0, 0, 3.54]], "born_charges_e": [{"site": "Sr", "mean": 2.17, "tensor": [[2.32, 0, 0], [0, 2.32, 0], [0, 0, 1.86]]}, {"site": "Ca", "mean": 2.17, "tensor": [[2.31, 0, 0], [0, 2.31, 0], [0, 0, 1.89]]}, {"site": "N", "mean": -2.87, "tensor": [[-3.4, 0, 0], [0, -3.4, 0], [0, 0, -1.81]]}, {"site": "F", "mean": -1.47, "tensor": [[-1.23, 0, 0], [0, -1.23, 0], [0, 0, -1.95]]}], "infrared_active_frequencies_cm-1": [111, 140, 173, 294, 322, 488], "permittivity_that_each_adds": [4.76, 0.0, 2.78, 0.06, 4.52, 0.19], "other_optical_frequencies_cm-1": [], "highest_polar_longitudinal_frequency_cm-1": 542}, "ground_state": {"method": "r²SCAN", "program": "dft", "energy_above_hull_meV_per_atom": 72, "magnetic_order": "none"}, "notes_on_the_results": {"notes": ["Of the 12.3 that the ions add to the mean permittivity, 4.76 comes from the vibration at 111 cm⁻¹ (kinetic energy 87% F), 4.52 from that at 322 cm⁻¹ (89% N) and 2.78 from that at 173 cm⁻¹ (81% F and 14% Sr). The polar vibrations' mean frequency, weighted by what each adds and taken over inverse squares, is 153 cm⁻¹.", "The lowest optical vibration's kinetic energy is 87% F, and the highest one's 88% N."]}, "run_times": {"this_property": ["r²SCAN DFPT Γ-point phonons, permittivity and Born charges with their ground state (4 atoms, 256 k-points, further k-points of its own for the field's response): 29 s on 4 vCPUs (Intel Xeon)."]}}